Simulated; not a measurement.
{"formula": "Ca4In5Ga2", "space_group": "P2/m", "property": "Bader charges", "method": {"name": "r²SCAN, with Bader's analysis of the density", "program": "our DFT code", "known_error": "In our tests on over 100 crystals, our DFT code's and VASP's mean charges of an element differed by 0.01 e in the median, and by about 0.3 e at most, in perchlorates, where our DFT code's match a calculation with all the electrons."}, "notes": ["Sites are numbered by element in the order of the structure's list, and are given only where an element's atoms differ by 0.05 e or more.", "A Bader charge is not an oxidation state: in a salt it's usually smaller, and in an alloy it also counts how the atoms share the space.", "Our own script averages the atoms' charges, and gives any maximum of the density on a bond between two like atoms of a non-metal or metalloid to those atoms.", "Electrons between the atoms, as in an electride, count as an atom's unless the density has a maximum there."], "structure": {"cell": {"a": 7.912, "b": 3.712, "c": 9.796, "beta": 94.91}, "sites": [["Ca", "2m", 0.2384, 0, 0.5608], ["Ca", "2m", 0.3268, 0, 0.1278], ["In", "1b", 0, 0.5, 0], ["In", "2n", 0.0599, 0.5, 0.303], ["In", "2n", 0.3261, 0.5, 0.8433], ["Ga", "2n", 0.4418, 0.5, 0.3728]], "relaxed_in": "r²SCAN", "starting_structure": "a calculated one from the Alexandria database"}, "values": {"mean_charges_e": {"Ca": 1.32, "In": -0.69, "Ga": -0.92}, "charges_of_unlike_sites_e": {"In1": -0.54, "In2": -0.7, "In3": -0.75}, "mean_basin_volumes_Å3": {"Ca": 15.0, "In": 34.2, "Ga": 27.8}}, "ground_state": {"method": "r²SCAN", "program": "our DFT code", "energy_above_hull_meV_per_atom": 128, "magnetic_order": "none"}, "run_times": {"this_property": ["Our DFT code, r²SCAN single point with Bader charges (11 atoms, 320 k-points): 22 s on 16 vCPUs (Intel Xeon)."]}}